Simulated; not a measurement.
{"formula": "Cs2ThSnTe4", "space_group": "P2/m", "property": "relaxed structure and formation energy", "method": {"name": "r²SCAN+rVV10", "program": "our DFT code"}, "notes": ["A learned potential took the relaxation's first steps, and DFT finished it. No distortion of lower symmetry was looked for, except any that an order of spins or orbitals brings, so the crystal may be unstable against one.", "The values with spin–orbit coupling rest on a further run, with no atom moved. All the others leave it out. In our tests on ThN and ThTe, the coupling raised the formation energy by 0.01 eV per atom in our DFT code, but by 0.06 and 0.03 in VASP.", "The hull is built from a list of measured and predicted phases of these elements, in the same method. Most of those were relaxed by a learned potential and then loosely by DFT, which in a few left the potential's cell as it was.", "In our tests the cohesive energies of Th to Cm missed by up to 1 eV per atom.", "A label such as Cs1 counts that element's sites, in the structure's order.", "The formation energy is relative to bcc Cs, fcc Th, grey Sn and trigonal Te.", "Our list of phases has no other structure of this formula, so none was compared.", "Thorium has no stable isotope, so this crystal is radioactive.", "Without spin–orbit coupling, a narrow gap in r²SCAN+rVV10 of a compound of Sb, Te, Hg or Tl can be too wide as well as too narrow."], "values": {"formation_energy_eV_per_atom": -1.175, "energy_above_hull_meV_per_atom": 4, "cohesive_energy_eV_per_atom": 3.85, "band_gap_eV": 1.1, "gap_is_direct": false, "least_direct_gap_eV": 1.33, "density_g_per_cm3": 5.67, "volume_Å3_per_atom": 41.25, "magnetic_order": "none", "formation_energy_with_spin_orbit_eV_per_atom": -1.169, "band_gap_with_spin_orbit_eV": 1.04, "least_direct_gap_with_spin_orbit_eV": 1.28, "dimensions_of_bonding": 3, "is_polar": false, "nearest_neighbours_Å": {"Th–Te": 3.11, "Sn–Te": 3.2, "Cs–Te": 3.77}, "neighbours": {"Cs1": "6 Te (2 at 3.77 and 4 at 3.79 Å)", "Cs2": "6 Te (4 at 3.82 and 2 at 3.85 Å) [CsTe₆ octahedron, angles 75 to 105°]", "Th": "6 Te (2 at 3.11 and 4 at 3.17 Å) [ThTe₆ octahedron, angles 86 to 94°]", "Sn": "6 Te (2 at 3.20 and 4 at 3.21 Å) [SnTe₆ octahedron, angles 84 to 96°]", "Te1": "2 Th at 3.17 Å, 1 Sn at 3.20 Å and 3 Cs (1 at 3.77 and 2 at 3.82 Å)", "Te2": "1 Th at 3.11 Å, 2 Sn at 3.21 Å and 3 Cs (2 at 3.79 and 1 at 3.85 Å)"}, "lowest_mixture_of_other_formulas": [{"formula": "Cs2Th2Te5", "space_group": "Cmce", "share_of_atoms": 0.562, "formation_energy_eV_per_atom": -1.478, "structure_is_from": "Alexandria"}, {"formula": "Cs3SnTe3", "space_group": "C2/c", "share_of_atoms": 0.292, "formation_energy_eV_per_atom": -1.072, "structure_is_from": "the Materials Project"}, {"formula": "SnTe", "space_group": "Fm-3m", "share_of_atoms": 0.125, "formation_energy_eV_per_atom": -0.283, "structure_is_from": "the Materials Project"}, {"formula": "Sn", "share_of_atoms": 0.021}], "energy_above_that_mixture_meV_per_atom": 4}, "structure": {"cell": {"a": 8.107, "b": 4.642, "c": 9.148, "beta": 106.56}, "sites": [["Cs", "1a", 0, 0, 0], ["Cs", "1e", 0.5, 0.5, 0], ["Th", "1f", 0, 0.5, 0.5], ["Sn", "1g", 0.5, 0, 0.5], ["Te", "2m", 0.227, 0, 0.6936], ["Te", "2n", 0.2599, 0.5, 0.3072]], "relaxed_in": "r²SCAN+rVV10", "before_relaxation": {"source": "a calculated one from the Alexandria database", "space_group": "P2/m", "cell": {"a": 8.215, "b": 4.712, "c": 9.209, "beta": 106.72}, "sites": [["Cs", "1a", 0, 0, 0], ["Cs", "1e", 0.5, 0.5, 0], ["Th", "1f", 0, 0.5, 0.5], ["Sn", "1g", 0.5, 0, 0.5], ["Te", "2m", 0.2239, 0, 0.6908], ["Te", "2n", 0.2582, 0.5, 0.3093]]}}, "notes_on_the_results": {"notes": ["Through its 6 Te, Th shares edges with 2 Th and 4 Sn. Through its 6 Te, Sn shares edges with 4 Th and 2 Sn. That count leaves out Cs.", "No moments survive from a start with parallel spins.", "The band gap is indirect, from the zone-boundary point k = (0.5, 0, 0) to Γ. The least direct gap lies at the zone-boundary point k = (0.5, 0, −0.5). Here k is in the reciprocal axes of the conventional cell."], "on_the_method": {"known_error": "On compounds with a large volume per atom in our tests, it missed measured formation enthalpies by 0.06 eV per atom and volumes by 1.7% on average. Its competing phases and elements may have used any of our builds. Put on one zero, their energies agreed within 0.13 meV per atom in nine of ten, but about one magnetic run in fifty ended in another state."}}, "run_times": {"relaxation_and_ground_state": ["The learned potential PET-MAD, first guess at the structure, which DFT may not use (8 atoms): 12 s on 4 vCPUs (AMD EPYC).", "Our DFT code, r²SCAN+rVV10 single point, 2 runs (8 atoms): 8 s (24 k-points) and 40 s (32 k-points, spin-polarised) on 4 vCPUs (Intel Xeon).", "Our DFT code, r²SCAN+rVV10 relaxation, 2 runs (8 atoms): 9 s (120 k-points, 4 steps) and 12 s (32 k-points, 7 steps) on 16 vCPUs.", "Our DFT code, r²SCAN+rVV10 single point with band energies (8 atoms, 32 k-points, bands at 89 k-points): 25 s on 16 vCPUs (Intel Xeon).", "Our DFT code, r²SCAN+rVV10 single point with band energies (8 atoms, 32 k-points, bands at 26 k-points): 18 s on 4 vCPUs (Intel Xeon).", "Our DFT code, r²SCAN+rVV10+SOC single point with band energies (8 atoms, 24 k-points, bands at 12 k-points): 14 s on 16 vCPUs (Intel Xeon).", "Together these used 21 vCPU-minutes."]}}